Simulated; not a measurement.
{"formula": "Cu", "space_group": "Fm-3m", "property": "relaxed structure and ground state", "method": {"name": "r²SCAN", "program": "VASP 6.6.1", "in_general": "The crystal is relaxed with density functional theory in VASP, a plane-wave PAW code, using r²SCAN, a meta-GGA functional, with spin. DFT starts from a learned potential's guess (PET-MAD or PET-OMat) where that lies near the starting structure, and from the starting structure too where the guess goes far. A few collinear magnetic orders are tried wherever a moment survives, and the relaxation keeps the starting symmetry unless such an order lowers it. All this is at 0 K, for perfectly ordered crystals, without zero-point energy, spin–orbit coupling, a Hubbard U or long-range dispersion forces. VASP gives the energies, forces and stresses, and our own optimiser moves the atoms and the cell, with the stress corrected for the finite cutoff."}, "structure": {"cell": {"a": 3.573}, "sites": [["Cu", "4a", 0, 0, 0]], "relaxed_in": "r²SCAN", "starting_structure": "a measured one from the Crystallography Open Database", "before_relaxation": {"space_group": "Fm-3m", "cell": {"a": 3.613}, "sites": [["Cu", "4a", 0, 0, 0]]}}, "values": {"volume_Å3_per_atom": 11.4, "density_g_per_cm3": 9.26, "formation_energy_eV_per_atom": 0.001, "cohesive_energy_eV_per_atom": 3.89, "band_gap_eV": 0.0, "magnetic_order": "none"}, "measured": ["Measured at 293 K: a = 3.613 Å (Suh et al., Journal of Materials Science, 1988; COD 9013014). The relaxed volume is 3.3% smaller."], "notes_on_the_results": {"notes": ["Relaxed Cu: space group Fm-3m, 1 atom in the primitive cell, 11.40 Å³ per atom, 9.26 g/cm³", "Neighbours: Cu has 12 Cu at 2.53 Å [cuboctahedron].", "Formation energy: 0.001 eV per atom, from fcc Cu (space group Fm-3m).", "Magnetism: no moments. No lower state came from starting with parallel spins.", "Band gap (r²SCAN): none, so it is a metal. The density of states at the Fermi level, averaged over about 0.1 eV, is 0.29 per eV per atom."]}, "run_times": {"this_calculation": ["VASP, r²SCAN single point, 3 runs (1 atom, light settings): from 13 s (7×7×7 k-mesh, spin-polarised) to 17 s (15×15×15 k-mesh) on 16 vCPUs (AMD EPYC), summing to 44 s.", "The learned potential PET-OMat, finite-difference Hessian to precondition DFT's relaxation, 2 runs (1 atom): 12 to 13 s each on 4 vCPUs (AMD EPYC).", "VASP, r²SCAN relaxation, 2 runs (1 atom, 2 steps): 20 s (16×16×16 k-mesh) and 29 s (21×21×21 k-mesh) on 16 vCPUs (AMD EPYC).", "VASP, r²SCAN single point with band energies (1 atom, 16×16×16 k-mesh, bands at 298 k-points): 16 s on 16 vCPUs (AMD EPYC).", "Together these used 31 vCPU-minutes."]}}